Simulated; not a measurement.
{"formula": "Au5Al", "space_group": "C2/m", "property": "relaxed structure and formation energy", "method": {"name": "r²SCAN", "program": "dft", "known_error": "On alloys and other crystals with few anions or none in our tests, it missed measured formation enthalpies by 0.05 eV per atom and volumes by 1.5% on average. Its competing phases and elements may have used one too. Put on one zero, their energies agreed within 0.13 meV per atom in nine of ten, but about one magnetic run in fifty ended in another state."}, "notes": ["The values with spin–orbit coupling rest on a further run, with no atom moved. All the others leave it out.", "The hull is built from a list of measured and predicted phases of these elements, in the same method. Most of those were relaxed by a learned potential and then loosely by DFT, which in a few left the potential's cell as it was.", "In our tests the cohesive energies of 22 transition metals missed by 0.4 eV per atom on average, and a compound carries its elements' errors in proportion.", "The states at the Fermi level are averaged over about 0.1 eV.", "A label such as Au1 counts that element's sites, in the structure's order.", "The formation energy is relative to fcc Au and fcc Al.", "Our list of phases has no other structure of this formula, so none was compared."], "values": {"formation_energy_eV_per_atom": -0.142, "energy_above_hull_meV_per_atom": 35, "cohesive_energy_eV_per_atom": 3.59, "band_gap_eV": 0.0, "states_at_fermi_level_per_eV_per_atom": 0.27, "unenhanced_sommerfeld_coefficient_mJ_per_K2_per_mol_of_atoms": 0.64, "density_g_per_cm3": 16.37, "volume_Å3_per_atom": 17.11, "magnetic_order": "none", "formation_energy_with_spin_orbit_eV_per_atom": -0.147, "band_gap_with_spin_orbit_eV": 0.0, "states_at_fermi_level_with_spin_orbit_per_eV_per_atom": 0.28, "dimensions_of_bonding": 3, "is_polar": false, "nearest_neighbours_Å": {"Au–Al": 2.61, "Au–Au": 2.82}, "neighbours": {"Au1": "12 Au at 2.82 to 3.13 Å", "Au2": "2 Al at 2.72 Å and 11 Au at 2.90 to 3.20 Å", "Au3": "2 Al at 2.61 Å and 10 Au at 2.82 to 3.20 Å", "Al": "8 Au (4 at 2.61 and 4 at 2.72 Å)"}, "shortest_distances_of_other_pairs_Å": {"Al–Al": 3.13}, "lowest_mixture_of_other_formulas": [{"formula": "Au4Al", "space_group": "P2_13", "share_of_atoms": 0.833, "formation_energy_eV_per_atom": -0.212, "structure_is_from": "the Materials Project"}, {"formula": "Au", "share_of_atoms": 0.167}], "energy_above_that_mixture_meV_per_atom": 35}, "structure": {"cell": {"a": 9.952, "b": 3.13, "c": 7.169, "beta": 113.21}, "sites": [["Au", "2a", 0, 0, 0], ["Au", "4i", 0.3252, 0, 0.188], ["Au", "4i", 0.3579, 0, 0.6505], ["Al", "2c", 0, 0, 0.5]], "relaxed_in": "r²SCAN", "before_relaxation": {"source": "a calculated one from the Alexandria database", "space_group": "Cm", "cell": {"a": 10.228, "b": 3.13, "c": 7.033, "beta": 110.57}, "sites": [["Au", "2a", 0, 0, 0], ["Au", "2a", 0.0171, 0, 0.4565], ["Au", "2a", 0.3118, 0, 0.1526], ["Au", "2a", 0.3336, 0, 0.6221], ["Au", "2a", 0.6633, 0, 0.8051], ["Al", "2a", 0.6688, 0, 0.3118]]}}, "notes_on_the_results": {"notes": ["DFT reaches this structure both by itself and after a learned potential has taken the relaxation's first steps. No distortion of lower symmetry was looked for, except any that an order of spins or orbitals brings, so the crystal may be unstable against one.", "The crystal's relaxation began in space group Cm with 6 atoms in the primitive cell, and ended within 0.03 Å of the higher symmetry of space group C2/m.", "The relaxed crystal is itself among the listed phases, one from Alexandria.", "No lower state came from starting with parallel spins."]}, "run_times": {"relaxation_and_ground_state": ["The learned potential PET-MAD, first guess at the structure, which DFT may not use (6 atoms): 12 s on 4 vCPUs (AMD EPYC).", "r²SCAN single point, 5 runs (6 atoms): from 8 s (375 k-points, light settings) to 21 s (375 k-points, spin-polarised, light settings) on 4 vCPUs (AMD EPYC), summing to 82 s.", "r²SCAN relaxation, 4 runs (6 atoms): from 14 s (432 k-points, 7 steps) to 46 s (972 k-points, 12 steps) on 16 vCPUs (AMD EPYC), summing to 1.9 min.", "r²SCAN relaxation (6 atoms, 144 k-points, 6 steps): 11 s on 4 vCPUs (AMD EPYC).", "r²SCAN single point with band energies (6 atoms, 432 k-points, bands at 571 k-points): 13 s on 16 vCPUs (AMD EPYC).", "r²SCAN single point with density of states (6 atoms, 189 k-points, 1,512-point k-mesh for the density of states): 8 s on 16 vCPUs (AMD EPYC).", "r²SCAN+SOC single point with density of states (6 atoms, 189 k-points, 1,512-point k-mesh for the density of states): 25 s on 16 vCPUs (AMD EPYC).", "Together these used 49 vCPU-minutes."]}}